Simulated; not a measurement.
{"formula": "Y4SiAsS2", "space_group": "P2/m", "property": "electric field gradients and quadrupole couplings", "method": {"name": "r²SCAN", "program": "dft", "known_error": "In our tests on 74 crystals, 83 quadrupole couplings of various elements lay typically 10% from the measured ones, and within 25% four times in five, though small ones can be far off."}, "notes": ["The gradients are for atoms at rest. Vzz is the tensor's principal value of largest size. A coupling is the size of eQVzz/h, for the isotope's tabulated quadrupole moment Q (Stone, IAEA, INDC(NDS)-0833, 2021). A site's number counts its element's sites in the structure's order.", "At Y1, Y2, Si, S1 and S2, a coarser mesh of k-points may change the gradient by up to a quarter, or by 0.04 × 10²¹ V/m² where it is small."], "caution": "Some of these results are doubtful; see the notes after them.", "structure": {"cell": {"a": 6.969, "b": 4.039, "c": 7.003, "beta": 109.53}, "sites": [["Y", "2m", 0.2461, 0, 0.7529], ["Y", "2n", 0.2459, 0.5, 0.2457], ["Si", "1a", 0, 0, 0], ["As", "1f", 0, 0.5, 0.5], ["S", "1e", 0.5, 0.5, 0], ["S", "1g", 0.5, 0, 0.5]], "relaxed_in": "r²SCAN", "starting_structure": "a calculated one from the Alexandria database"}, "values": {"sites": {"Y1": {"Vzz_1e21_V_per_m2": -1.83, "asymmetry": 0.34}, "Y2": {"Vzz_1e21_V_per_m2": 1.8, "asymmetry": 0.58}, "Si": {"Vzz_1e21_V_per_m2": -0.26, "asymmetry": 0.94}, "As": {"Vzz_1e21_V_per_m2": 1.89, "asymmetry": 0.28, "Vzz_axis": "at 53° to its shortest bond (to Y)", "isotope": "75As", "quadrupole_coupling_size_MHz": 14.2, "highest_NQR_line_MHz": 7.2}, "S1": {"Vzz_1e21_V_per_m2": -1.51, "asymmetry": 0.01, "isotope": "33S", "quadrupole_coupling_size_MHz": 2.53, "highest_NQR_line_MHz": 1.27}, "S2": {"Vzz_1e21_V_per_m2": -1.53, "asymmetry": 0.16, "isotope": "33S", "quadrupole_coupling_size_MHz": 2.56, "highest_NQR_line_MHz": 1.29}}}, "ground_state": {"method": "r²SCAN", "program": "dft", "energy_above_hull_meV_per_atom": 18, "magnetic_order": "none"}, "notes_on_the_results": {"notes": ["By Löwdin's projections, As's p orbital along the axis of Vzz holds 1.36 electrons, and the two across it 1.35 each on average. These counts move charge from anions to cations, so they compare only between sites with like neighbours, and to about 0.03 electron. In our tests an imbalance of under 0.2 electron followed the gradient poorly.", "Where the asymmetry is near 1, Vzz's sign and axis say little."]}, "run_times": {"this_property": ["r²SCAN single point with electric field gradients, 2 runs (8 atoms): 15 s (1,008 k-points) and 26 s (2,000 k-points) on 16 vCPUs (AMD EPYC).", "r²SCAN single point (8 atoms, 432 k-points): 13 s on 16 vCPUs (AMD EPYC).", "Together these used 14 vCPU-minutes."]}}